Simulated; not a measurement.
{"formula": "Na3FeSe3", "space_group": "P2_1/c", "property": "a calculation that gave no result", "of": {"calculation": "magnetocrystalline anisotropy", "settings": {"functional": "r2SCAN", "self-consistent": false}}, "method": {"name": "magnetocrystalline anisotropy, for the crystal as relaxed in r²SCAN", "program": "dft"}, "notes": ["The remaining notes are on the crystal's structure and ground state.", "r²SCAN can choose the wrong magnetic order, or give one to a crystal that really has none."], "caution": "The crystal's structure or ground state is in some doubt; see the notes after the results.", "structure": {"cell": {"a": 7.423, "b": 7.15, "c": 14.949, "beta": 119.47}, "sites": [["Na", "4e", 0.005, 0.0116, 0.2777], ["Na", "4e", 0.3803, 0.0114, 0.5952], ["Na", "4e", 0.4457, 0.5106, 0.6114], ["Fe", "4e", 0.0002, 0.6312, 0.4224], ["Se", "4e", 0.0099, 0.206, 0.9254], ["Se", "4e", 0.3009, 0.2299, 0.228], ["Se", "4e", 0.301, 0.7494, 0.4256]], "relaxed_in": "r²SCAN", "starting_structure": "a measured one from the Crystallography Open Database"}, "ground_state": {"method": "r²SCAN", "program": "dft", "energy_above_hull_meV_per_atom": 0, "magnetic_order": "antiferromagnetic"}, "notes_on_the_results": {"notes": ["The anisotropy is not settled, since the spins' response to spin–orbit coupling comes out unstable. An unstable response may be the method's fault, or the calculated collinear order may be no minimum.", "The remaining notes are on the crystal's structure and ground state.", "Without a U, the gap in r²SCAN of a compound with moments on an open d shell can be several times too narrow."]}, "run_times": {"this_calculation": ["r²SCAN single point with force-theorem magnetic anisotropy, stopped by an error, 3 runs (28 atoms, 18 k-points, spin-polarised): 4.1 to 5.7 min each on 16 vCPUs (AMD EPYC), summing to 14 min."]}}